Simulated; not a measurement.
{"formula": "RbNaS", "space_group": "P4/nmm", "property": "point defect", "of": {"defect": "interstitial S"}, "method": {"name": "HSE06 supercell at one k-point, with the atoms held where r²SCAN+rVV10 left them after a search in PBEsol, and corrected for its size", "program": "VASP 6.6.1, with our DFT code for the band gap and the permittivities, and pydefect 0.10.1 for the correction"}, "notes": ["Charges from +2 to −2 were calculated, in a supercell of 48 atoms whose images lie 12.0 Å apart. There, at one mean-value k-point, away from Γ, VASP relaxed 17 defect structures with PBEsol, and then, with r²SCAN+rVV10, the best at each charge that the defect held. A relaxation stops, often at its first step in the second functional, once it is predicted to gain under 4 meV more in the first or 8 meV in the second, and that gain is counted. One that runs out of steps may have up to 50 meV left. The size correction (after Kumagai and Oba) uses a static permittivity of 6.9 to 7.6 by axis.", "Only its likeliest places were calculated, so a lower one may have been missed. Only the nearest neighbours are listed, so longer bonds may be left out.", "The remaining notes are on the crystal's structure and ground state.", "The gap in r²SCAN+rVV10 is typically 20 to 30% too narrow, by our tests."], "caution": "Some of these results are doubtful; see the notes after them.", "values": {"host_band_gap_eV": 3.46, "stable_charges": [2, 0, -2], "transition_levels": [{"charges": "+2/0", "above_valence_band_eV": 0.25, "below_conduction_band_eV": 3.22}, {"charges": "0/-2", "above_valence_band_eV": 3.39, "below_conduction_band_eV": 0.07}]}, "structure": {"origin_choice": 2, "cell": {"a": 4.664, "c": 7.508}, "sites": [["Rb", "2c", 0.25, 0.25, 0.3509], ["Na", "2a", 0.75, 0.25, 0], ["S", "2c", 0.25, 0.25, 0.7943]], "relaxed_in": "r²SCAN+rVV10", "starting_structure": "a measured one from the Crystallography Open Database"}, "ground_state": {"method": "r²SCAN+rVV10", "program": "our DFT code", "energy_above_hull_meV_per_atom": 0, "magnetic_order": "none"}, "notes_on_the_results": {"notes": ["VASP then ran HSE06 on five of the defect's structures and on the perfect cell, with the atoms held. Those are the states that were stable in r²SCAN or might become so, and the hybrid hasn't tested any other charge. The valence-band top is the perfect cell's highest level, moved by r²SCAN's step from its k-point to the true top, and the gap of 3.5 eV is HSE06's by our DFT code.", "As the Fermi level rises through the gap, the defect's charge goes from +2 to 0, then −2. (+2/0) lies 0.25 eV above the valence-band top and 3.22 eV below the conduction-band bottom. It takes more than one electron at once (negative U), and there the charge +1 lies 0.16 eV higher. (0/−2) lies 3.39 eV above the valence-band top and 0.07 eV below the conduction-band bottom. It takes more than one electron at once (negative U), and there the charge −1 lies 0.26 eV higher.", "Counting from the valence-band top, the study from r²SCAN+rVV10's energies, in the same gap, has (+2/+1) at 0.02 eV; (+1/0) at 0.25 eV; (0/−2) at 3.33 eV.", "At a charge of −2, it has 2 Na at 2.79 Å and 4 Rb at 2.94 Å, and 2 Na atoms have moved 1.0 Å towards it. At a charge of 0, it has 1 S at 2.06 Å, and one S atom has moved 0.8 Å away from it. At a charge of +2, it has 2 S at 2.10 Å, and 2 Rb atoms have moved 0.7 to 0.9 Å away from it.", "That near the valence-band top, and at so high a charge, (+2/0) may not lie in the gap at all, given the error of the correction for the cell's size. That near the conduction-band bottom, and at so high a charge, (0/−2) may not lie in the gap at all, given the error of the correction for the cell's size.", "In the study in r²SCAN, the last hole at a charge of +2 is bound hardly more deeply, if at all, than one that traps itself in the perfect crystal, which gains 0.19 eV with its self-interaction avoided. So it may belong or pass to the host, and that charge may not be stable. HSE06 often makes so wide a gap too narrow, by a few tenths of an eV or, in the widest, by over 2 eV, so levels may lie further from one edge or both than is given, and one just inside the true gap may be missed.", "The remaining notes are on the crystal's structure and ground state.", "Learned potentials relaxed some other structures of this formula and put them higher, and DFT didn't calculate them, so one may still be lower."], "on_the_method": {"known_error": "This sort of defect wasn't checked systematically, but donors' levels deeper than 0.1 eV were 0.3 eV from measured ones on average, and anion vacancies' 0.5 eV."}}, "run_times": {"this_property": ["Our DFT code, r²SCAN single point, 2 runs (6 atoms): 6 s (75 k-points) and 9 s (256 k-points) on 4 vCPUs (AMD EPYC).", "Our DFT code, r²SCAN single point with band energies, 3 runs (6 atoms, 75 k-points): from 4 s (bands at 5 k-points) to 10 s (bands at 63 k-points) on 4 vCPUs (AMD EPYC), summing to 22 s.", "Our DFT code, HSE06 single point (6 atoms, 32 k-points): 8 s on 16 vCPUs (Intel Xeon).", "Our DFT code, r²SCAN single point with band energies (6 atoms, 128 k-points, bands at 4 k-points): 5 s on 4 vCPUs (Intel Xeon).", "Our DFT code, r²SCAN DFPT Γ-point phonons, permittivity and Born charges with their ground state (6 atoms, 75 k-points, further k-points of its own for the field's response): 22 s on 4 vCPUs (Intel Xeon).", "pydefect, finite-size charge corrections, 20 runs: 1 to 4 s each on 4 vCPUs, summing to 43 s.", "Its runs, timed or not, include those on the perfect crystal, and the semilocal search for the defect's structures."]}}